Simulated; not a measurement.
{"formula": "Ca2YAgSe4", "space_group": "P2/m", "property": "band gap under pressure", "method": {"name": "r²SCAN+rVV10, from cells of slightly less and more volume with the shape and atoms relaxed, at 0 K", "program": "dft", "known_error": "In our tests of r²SCAN on nine mostly stiff crystals without moments, the gap's dE/d ln V was on average 1.0 eV from the measured one and its dE/dP 7 meV per GPa, though a soft crystal's error per GPa can be many times that."}, "notes": ["The remaining notes are on the crystal's structure and ground state.", "r²SCAN+rVV10 puts Cu's and Ag's filled d levels too high, so such a compound's gap is typically 0.6 to 1.1 eV too narrow, and can close."], "structure": {"cell": {"a": 7.12, "b": 4.143, "c": 7.123, "beta": 109.55}, "sites": [["Ag", "1a", 0, 0, 0], ["Ca", "1e", 0.5, 0.5, 0], ["Ca", "1g", 0.5, 0, 0.5], ["Y", "1f", 0, 0.5, 0.5], ["Se", "2m", 0.2449, 0, 0.7426], ["Se", "2n", 0.243, 0.5, 0.2522]], "relaxed_in": "r²SCAN+rVV10", "starting_structure": "a calculated one from the Alexandria database"}, "values": {"gap_slope_with_pressure_meV_per_GPa": -52.2, "gap_slope_with_log_volume_eV": 3.17, "least_direct_gap_slope_with_log_volume_eV": 2.16, "hydrostatic_bulk_modulus_GPa": 60.8}, "ground_state": {"method": "r²SCAN+rVV10", "program": "dft", "energy_above_hull_meV_per_atom": 49, "band_gap_eV": 1.05, "magnetic_order": "none"}, "notes_on_the_results": {"notes": ["With 2% less and more volume (steps of 0.02 in ln V), and the shape and atoms relaxed, the pressure changes by +1.27 and −1.16 GPa, which is a bulk modulus of 60.8 GPa. Each 1% of volume changes a by 0.31%, b by 0.32% and c by 0.35%, and the angles too.", "The r²SCAN+rVV10 gap changes by −64 meV when squeezed and by +63 meV when stretched, so dE/d ln V is 3.17 eV and dE/dP is −52.2 meV per GPa.", "The least direct gap changes by −43 meV when squeezed and by +43 meV when stretched, so its dE/d ln V is 2.16 eV and its dE/dP is −35.5 meV per GPa."]}, "run_times": {"this_property": ["r²SCAN+rVV10 relaxation in a fixed cell, 7 runs (8 atoms, 210 k-points): from 12 s (1 step) to 18 s (3 steps) on 16 vCPUs (Intel Xeon), summing to 1.7 min.", "r²SCAN+rVV10 single point with band energies, 3 runs (8 atoms, bands at 57 k-points): from 24 s (48 k-points) to 25 s (54 k-points) on 4 vCPUs (Intel Xeon), summing to 74 s.", "Together these used 33 vCPU-minutes."]}}